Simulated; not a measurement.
{"formula": "InAl3P4", "space_group": "P-43m", "property": "core-level shift in X-ray photoemission", "of": {"line": "P 2p", "reference": "CoP, in space group 62"}, "method": {"name": "r²SCAN without spin–orbit coupling, with a core electron taken out of one atom in a supercell of 32 atoms, and the valence electrons relaxed (ΔSCF). Our own script subtracts the reference crystal's result", "program": "VASP 6.6.1, with our DFT code and pydefect 0.10.1 for a charged supercell's images", "known_error": "In our tests on 31 lines of mostly covalent crystals with a gap and no oxygen or halogen, it missed the measured shifts by 0.3 eV on average, usually too high, and by about 0.9 in diamond, AlN and ZnS, while in ionic oxides most shifts were about 1 eV too high."}, "notes": ["The hole leaves the supercell charged. The screening part includes a correction of +0.30 eV for its periodic images, with the electrons' permittivity of 7.8 that our DFT code gives in r²SCAN.", "Counted from the valence band's top, as the known error's measurements of such crystals are too, a shift tells as much of that top as of the atom's charge. Counted from the Fermi level, as most spectra are, the line would lie higher by up to that top's real distance from the conduction band. The top is r²SCAN's, whose error differs between kinds of state, so a small shift between two crystals with unlike tops may be the functional's.", "A positive shift is a higher binding energy than the reference's. The initial-state part is from the level's depth in the ground state, and the screening part is positive where the hole is screened less well than in the reference. Satellites, vibrations and surfaces are left out.", "The level's depth is from the crystal's own cell, and the screening part from two runs of the supercell with the same settings, with the hole and without. There the hole's atom is a species of its own, and the others may have softer PAW files.", "The reference was calculated at its measured structure.", "The remaining notes are on the crystal's structure and ground state.", "The gap in r²SCAN is typically 20 to 30% too narrow, by our tests."], "structure": {"cell": {"a": 5.58}, "sites": [["In", "1a", 0, 0, 0], ["Al", "3c", 0, 0.5, 0.5], ["P", "4e", 0.261, 0.261, 0.261]], "relaxed_in": "r²SCAN", "starting_structure": "an ordered model of a disordered alloy, made by putting other elements into a structure from the Materials Project or the Crystallography Open Database and relaxing it with the learned potential PET-OMat"}, "values": {"binding_energy_from_the_valence_band_top_eV": 127.3, "binding_energy_shift_eV": -2.2, "initial_state_part_eV": -2.86, "screening_part_eV": 0.67, "counted_from": "the valence band's top", "reference_counted_from": "the Fermi level"}, "ground_state": {"method": "r²SCAN", "program": "our DFT code", "energy_above_hull_meV_per_atom": 12, "magnetic_order": "none"}, "run_times": {"this_property": ["Our DFT code, r²SCAN DFPT permittivity and Born charges with their ground state (8 atoms, 108 k-points, further k-points of its own for the field's response): 14 s on 4 vCPUs (AMD EPYC).", "pydefect, image-charge correction: 2 s on 4 vCPUs (AMD EPYC).", "Its runs, timed or not, include those on its reference."]}}